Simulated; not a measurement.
{"reaction": "AlBr → Al + Br", "what": "Loss of Br from aluminium monobromide as a radical, in the gas", "about": "Each species is calculated as one uncharged molecule in vacuum, in its lowest form found, whatever its form in a real solid, liquid or vapour. Molecules are chosen to fill series, and some have never been made.", "series": ["Loss of Br from MBr as a radical, in the gas", "Loss of X from AlX as a radical, in the gas", "Loss of Br from AlBrₙ as a radical, in the gas"], "method": {"program": "The DFT code, in Gaussian basis sets, with all electrons and scalar relativity (X2C).", "structures": "Shapes, conformers and spins were searched with the learned potential OrbMol-v2. The lowest few of each spin were then relaxed in PBE0-D3(BJ), which also gave the harmonic vibrations. That used x2c-TZVPPall on C and H, and the energies' basis on other atoms.", "energies": "Single points on those structures, each with a search for lower electronic states, in x2c-TZVPPall (quadruple zeta from K on) with added diffuse functions, and with no counterpoise correction. Open shells are unrestricted, and so is a singlet where that lowers it. Each species has the spin that is lowest in ωB97M-V, which is the main method. ωB97M(2) is a double hybrid.", "CCSD(T)": "On restricted Hartree–Fock orbitals, in x2c-TZVPPall, plus MP2's change on going to x2c-QZVPPall with added diffuse functions. Hf to Hg instead have cc-pwCVTZ-PP and cc-pwCVQZ-PP, with core potentials. The valence is correlated, with any shells just under it, and the rest is frozen. It isn't extrapolated to a complete basis.", "thermal_terms": "An ideal gas at 1 bar, of rigid rotors with PBE0-D3(BJ)'s unscaled harmonic vibrations. The entropy of modes under about 100 cm⁻¹ is damped by Grimme's formula. Only one conformer counts, so entropies and free energies of floppy molecules are rough. All the methods share these terms, and the spin–orbit shift.", "charges_and_bond_orders": "Intrinsic charges and spin populations come from the DFT code's own form of intrinsic atomic orbitals, and bond orders are Wiberg–Mayer indices in similar orbitals.", "spin_orbit_coupling": "Only degenerate radicals' first-order lowering is counted, from their PBE0 orbitals, or for a free atom from the DFT code's built-in PBE atom."}, "check_against_measurements": "This reaction counts as unchecked, as the check had too few cases like it. On 36 measured main-group bond enthalpies (nearly all to H, halogens or alkyls, and none of them to Ga or In), ωB97M-V is off by a mean of 10 kJ/mol (3.1%), and passes the marks that were set beforehand.", "check_of_the_search": "Of 139 random reactions that were searched again, with 2.5 times the effort and other random starts, 0 of 263 species and 2 of 32 saddles came out over 4 kJ/mol lower. The largest fall in a barrier was 41 kJ/mol (13%). The reaction enthalpies moved by a mean of 0.1 kJ/mol (0.04%). That leaves out 1 whose repeat hadn't ended.", "products_less_reactants": {"enthalpy_at_298_K_kJ_per_mol": {"ωB97M-V": 439.8, "PBE0-D3(BJ)": 432.0, "r²SCAN-D4": 435.9, "ωB97M(2)": 442.3, "CCSD(T)": 432.3}, "agreement": "The 5 values agree on its sign. They span 10 kJ/mol, or 2% of ωB97M-V's.", "its_parts_kJ_per_mol": {"ωB97M-V electronic energy": 454.7, "spin–orbit shift": -16.4, "PBE0-D3(BJ) zero-point energy": -2.2, "heating to 298 K": 3.6}, "PBE0-D3(BJ)_entropy_at_298_K_J_per_mol_K": 100, "ωB97M-V_Gibbs_energy_at_1_bar_kJ_per_mol": {"298 K": 410, "500 K": 390, "700 K": 369}, "D3(BJ)_dispersion's_part_of_PBE0's_value_kJ_per_mol": 3.9}, "the_broken_bond_in_PBE0-D3(BJ)": {"ligand": "Br", "distances_Å": {"Al–Br": 2.313}, "bond_order": 1.13, "relaxed_force_constant_N_per_m": 162, "ligand's_intrinsic_charge_e": -0.33, "ligand's_Bader_charge_e": -0.83, "electronic_energy_to_part_the_unrelaxed_fragments_kJ_per_mol": 446, "their_relaxation_afterwards_kJ_per_mol": {"the rest": 0, "the ligand": 0}}, "ceilings_on_the_rate": {"method": "A rough ceiling, as no path was searched: the equilibrium constant, times the rate at which the two products would rejoin if every collision of hard spheres 5 Å across did so, and at most kT/h. A barrier to rejoining, a change of spin or the need to line up makes the real rate lower, perhaps by powers of ten. It's the forward rate alone, in the high-pressure limit, so a small molecule at a reactor's pressure can be far slower, and a surface far faster. The rates aren't checked against measurements, and an error of 10 kJ/mol changes one 8-fold at 300 °C. The methods share their entropies, whose error can be tenfold too, and isn't in the spread.", "200 °C": {"log10_of_the_rate_per_s": {"ωB97M-V": -33.4, "PBE0-D3(BJ)": -32.5, "r²SCAN-D4": -33.0, "ωB97M(2)": -33.7, "CCSD(T)": -32.6}, "spread_across_methods_in_powers_of_ten": 1.1, "in_ωB97M-V": {"set_by": "the products' parting", "ΔH_kJ_per_mol": 441, "log10_of_the_prefactor_of_exp(−ΔH/RT)_per_s": 15.3}}, "300 °C": {"log10_of_the_rate_per_s": {"ωB97M-V": -24.9, "PBE0-D3(BJ)": -24.2, "r²SCAN-D4": -24.6, "ωB97M(2)": -25.2, "CCSD(T)": -24.2}, "spread_across_methods_in_powers_of_ten": 0.9, "in_ωB97M-V": {"set_by": "the products' parting", "ΔH_kJ_per_mol": 441, "log10_of_the_prefactor_of_exp(−ΔH/RT)_per_s": 15.3}}, "400 °C": {"log10_of_the_rate_per_s": {"ωB97M-V": -19.0, "PBE0-D3(BJ)": -18.4, "r²SCAN-D4": -18.7, "ωB97M(2)": -19.2, "CCSD(T)": -18.4}, "spread_across_methods_in_powers_of_ten": 0.8, "in_ωB97M-V": {"set_by": "the products' parting", "ΔH_kJ_per_mol": 442, "log10_of_the_prefactor_of_exp(−ΔH/RT)_per_s": 15.3}}}, "species": [{"species": "AlBr", "name": "aluminium monobromide", "formula": "AlBr", "spin": "singlet", "spins_tried": ["singlet", "triplet"], "starts_relaxed": {"by the learned potential": 14, "by DFT, until clearly higher": 2}, "in_PBE0-D3(BJ)": {"bonds_to_the_centre": [{"ligand": "Br", "count": 1, "distances_Å": {"Al–Br": 2.313}, "bond_order": 1.13, "relaxed_force_constant_N_per_m": 162, "ligand's_intrinsic_charge_e": -0.33}], "centre's_charge_e": {"intrinsic": 0.33, "Bader": 0.83}, "dipole_moment_D": 1.69, "highest_filled_level_eV": -6.93, "orbital_gap_eV": 5.15, "zero_point_energy_kJ_per_mol": 2.2, "entropy_at_298_K_J_per_mol_K": 240, "strongest_harmonic_infrared_bands_[cm⁻¹,km/mol]": [[369, 95]], "atoms_Å": "Al 0.000 0.000 0.000; Br -0.884 1.338 1.666"}}, {"species": "Al", "name": "aluminium atom", "formula": "Al", "spin": "doublet", "⟨S²⟩_in_ωB97M-V": 0.751, "spins_tried": ["doublet", "quartet"], "in_PBE0-D3(BJ)": {"centre's_intrinsic_spin_population": 1.0, "dipole_moment_D": 0.0, "highest_filled_level_eV": -3.89, "orbital_gap_eV": 1.89, "zero_point_energy_kJ_per_mol": 0.0, "entropy_at_298_K_J_per_mol_K": 165, "atoms_Å": "Al 0.000 0.000 0.000"}}, {"species": "Br", "name": "bromine atom", "formula": "Br", "smiles": "[Br]", "spin": "doublet", "⟨S²⟩_in_ωB97M-V": 0.752}], "run_times": ["search over shapes, conformers and spins, with the learned potential OrbMol-v2 (2 atoms): 8 s on 4 vCPUs (Intel Xeon).", "PBE0-D3(BJ) relaxations and vibrations, in the DFT code, 3 runs (1 to 2 atoms): 5 to 26 s each on 4 vCPUs (AMD EPYC, Intel Xeon).", "single points in four functionals, with PBE0's charges and bond orders, in the DFT code, 3 runs (1 to 2 atoms): 9 to 20 s each on 4 vCPUs (AMD EPYC, Intel Xeon).", "CCSD(T) in a triple-zeta basis, and MP2 in a quadruple-zeta one, in the DFT code, 3 runs (1 to 2 atoms): 4 to 6 s each on 4 vCPUs (AMD EPYC).", "PBE0-D3(BJ) single points of the two unrelaxed fragments, in the DFT code (1 atoms): 6 s on 4 vCPUs (AMD EPYC)."]}